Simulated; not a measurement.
{"formula": "In4SeS5", "space_group": "Pmmn", "property": "Seebeck coefficient against doping and temperature", "of": {"carriers": "electrons"}, "method": {"name": "Boltzmann equation at a constant relaxation time, on HSE06's bands with spin–orbit coupling, as our own script fitted them to its levels and r²SCAN's", "program": "The DFT code and BoltzTraP2 26.3.1", "known_error": "In our tests on 16 doped crystals with gaps under 1 eV in r²SCAN, it missed 66 measured coefficients by 20 μV/K in the median, and nine in ten by under 70. Our checks add no k-points between the lines that a note describes, so a value can occasionally be off by several times what they show, above all where many bands cross near an edge, as in a supercell."}, "notes": ["Each mass is that of one parabolic band with as many electrons and the same conductivity or Seebeck coefficient.", "The values without an axis are for grains of all orientations side by side.", "While one sign of carrier conducts, the coefficient depends on how the relaxation time changes with energy, and not on its length. The second set of values has scattering in proportion to the density of states, which in doped crystals missed measurements by more, nearly always falling short, and sometimes had the wrong sign.", "The highest power factor is sought among the dopings of 10¹⁷ to 10²¹ per cm³ that give the coefficient the carriers' own sign, and leave the Fermi level within 0.5 eV of the gap.", "Doping only moves the Fermi level in the static crystal's bands, which is crude at 10²¹ per cm³. Phonon drag and polarons are left out, and whether the crystal can be so doped or so heated isn't calculated."], "caution": "The crystal's structure or ground state is in some doubt; see the notes after the results.", "values": {"net_doping_per_cm3": [1e+18, 1e+19, 1e+20, 1e+21], "seebeck_coefficient_microvolt_per_K": {"300 K": [-254, -93, -25, null], "600 K": [-344, -162, -50, null], "900 K": [-400, -212, -75, null]}, "seebeck_coefficient_with_scattering_by_density_of_states_microvolt_per_K": {"300 K": [-207, -58, -6, null], "600 K": [-290, -112, -15, null], "900 K": [-340, -154, -26, null]}, "seebeck_coefficient_by_axis_microvolt_per_K": {"a": {"300 K": [-255, -95, -26, null], "600 K": [-346, -164, -52, null], "900 K": [-403, -214, -77, null]}, "b": {"300 K": [-254, null, -26, null], "600 K": [-344, -163, -52, null], "900 K": [-401, -213, -78, null]}, "c": {"300 K": [-252, -92, -23, null], "600 K": [-341, -159, -46, null], "900 K": [-396, -207, -69, null]}}, "conductivity_over_relaxation_time_1e18_per_ohm_m_s": {"300 K": [0.18, 1.7, 12, null], "600 K": [0.16, 1.6, 12, null], "900 K": [0.15, 1.5, 11, null]}, "conductivity_over_relaxation_time_by_axis_1e18_per_ohm_m_s": {"a": {"300 K": [0.17, 1.6, 12, null], "600 K": [0.16, 1.6, 12, null], "900 K": [0.15, 1.5, 12, null]}, "b": {"300 K": [0.18, null, 13, null], "600 K": [0.17, 1.6, 12, null], "900 K": [0.16, 1.5, 12, null]}, "c": {"300 K": [0.18, 1.6, 11, null], "600 K": [0.16, 1.5, 11, null], "900 K": [0.15, 1.4, 10, null]}}, "undoped_seebeck_coefficient_microvolt_per_K": {"900 K": -570}, "undoped_seebeck_coefficient_with_scattering_by_density_of_states_microvolt_per_K": {"900 K": -684}, "undoped_seebeck_coefficient_by_axis_microvolt_per_K": {"a": {"900 K": -705}, "b": {"900 K": -448}, "c": {"900 K": -583}}, "undoped_conductivity_over_relaxation_time_1e18_per_ohm_m_s": {"900 K": 0.0029}, "undoped_conductivity_over_relaxation_time_by_axis_1e18_per_ohm_m_s": {"a": {"900 K": 0.0027}, "b": {"900 K": 0.0033}, "c": {"900 K": 0.0028}}, "undoped_carriers_of_each_sign_per_cm3": {"900 K": 1.7e+16}, "fermi_level_above_the_conduction_band_bottom_eV": {"300 K": [-0.01, 0.1, 0.41, null], "600 K": [-0.07, 0.08, 0.41, null], "900 K": [-0.17, 0.04, 0.39, null]}, "conductivity_mass_in_electron_masses": {"300 K": [0.16, 0.17, 0.24, null], "600 K": [0.17, 0.18, 0.24, null], "900 K": [0.19, 0.19, 0.25, null]}, "seebeck_mass_in_electron_masses": {"300 K": [0.15, 0.15, 0.18, null], "600 K": [0.16, 0.16, 0.18, null], "900 K": [0.16, 0.16, 0.19, null]}, "highest_power_factor_over_relaxation_time_1e10_W_per_m_K2_s": {"300 K": 1.5, "600 K": 4.2, "900 K": 7.5}, "doping_at_that_power_factor_per_cm3": {"300 K": 5e+18, "600 K": 2e+19, "900 K": 3e+19}, "seebeck_coefficient_at_that_power_factor_microvolt_per_K": {"300 K": -136, "600 K": -134, "900 K": -137}, "gap_of_these_bands_eV": 1.27}, "structure": {"origin_choice": 2, "cell": {"a": 7.76, "b": 10.235, "c": 6.12}, "sites": [["In", "4e", 0.25, 0.5095, 0.0135], ["In", "4f", 0.0015, 0.25, 0.5058], ["Se", "2a", 0.25, 0.25, 0.7854], ["S", "2b", 0.25, 0.75, 0.2382], ["S", "8g", 0.004, 0.5639, 0.7522]], "relaxed_in": "r²SCAN+rVV10", "starting_structure": "a calculated one from the Alexandria database"}, "ground_state": {"method": "r²SCAN+rVV10", "program": "dft", "energy_above_hull_meV_per_atom": 69, "magnetic_order": "none"}, "notes_on_the_results": {"notes": ["The bands are r²SCAN's, corrected by a fit to HSE06's own levels at 36 k-points. Near the edges the fit misses a point that is left out of it by about 6 meV, on average.", "The bands have a gap of 1.27 eV, against a gap of 0.82 eV in r²SCAN with spin–orbit coupling.", "Within 0.3 eV of their bottom, the conduction bands have minima at Γ (one valley).", "The sums count the calculated bands' states within 1.2 eV of the band edges, with BoltzTraP2's limit on the Fermi function's argument (fd._FD_XMAX) set to 60. For the second set, our script finds the mean squared velocity at each energy in bins of 0.005 meV, on up to eight randomly shifted k-meshes.", "BoltzTraP2 interpolated the bands from 527 k-points that symmetry leaves distinct, and misses further points near the edges by about 2 meV. The crystal's lattice planes lie up to 10.2 Å apart, so each k-point near a band edge was put on a line of 16 across the zone, at right angles to those planes. As a check, the sums were repeated with lines of half as many, and with a Fourier series that is smoother from one line to the next, each time with other random shifts. That changes the given tables of Seebeck coefficients and conductivities by 5% or less, with a coefficient's size taken as at least 86 μV/K and at most 500. Any that it changes by over 5%, or doesn't give, is null, as is an axis's coefficient wherever its conductivity is. So is any mass or power factor that rests on one, or itself changes by over 10%, or whose best doping isn't settled.", "The undoped values hang on the gap, and the coefficient above all on the assumption that electrons and holes have the same relaxation time. At 900 K they hold only for a perfect crystal, since a real one's defects can outnumber so few carriers. At 300 and 600 K so few carriers cross the gap that they aren't given.", "A Seebeck coefficient is also null where the Fermi level would lie over 0.5 eV beyond the gap, which wasn't calculated.", "The remaining notes are on the crystal's structure and ground state.", "At its size, the gap in r²SCAN+rVV10 is typically 20 to 40% too narrow, by our tests, and can be under half the real one."]}, "run_times": {"this_property": ["r²SCAN single point, 2 runs (20 atoms): 10 s (24 k-points) and 25 s (72 k-points) on 4 vCPUs (Intel Xeon).", "r²SCAN single point with band energies, 2 runs (20 atoms, 48 k-points): 35 s (bands at 72 k-points) and 35 s (bands at 4 k-points) on 4 vCPUs.", "r²SCAN+SOC single point with band energies, 5 runs (20 atoms, 54 k-points): from 25 s (bands at 6 k-points) to 63 s (bands at 74 k-points) on 16 vCPUs (AMD EPYC), summing to 3.3 min.", "Gaussian-process model of a hybrid's correction to the bands, 3 runs: 2 s each on 4 vCPUs (AMD EPYC), summing to 6 s.", "HSE06+SOC single point with band energies, 5 runs (20 atoms, 12 k-points, bands at 6 k-points, light settings): 85 s to 1.8 min each on 32 vCPUs (AMD EPYC), summing to 7.8 min.", "r²SCAN+SOC single point with band energies, 6 runs (20 atoms, 54 k-points, bands at 70 k-points): 87 s to 11 min each on 16 vCPUs (Intel Xeon), summing to 23 min.", "BoltzTraP2, band interpolation and Boltzmann transport, 3 runs (20 atoms, 12 bands): from 9 s to 15 s (both of those: 527 irreducible k-points) on 4 vCPUs (AMD EPYC), summing to 37 s.", "BoltzTraP2, band interpolation and search for valleys (20 atoms, 12 bands, 113 irreducible k-points): 4 s on 4 vCPUs (AMD EPYC).", "Together these used 11 vCPU-hours."]}}